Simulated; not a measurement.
{"formula": "Ag2ZnSiTe4", "space_group": "I-4", "property": "point defect", "of": {"defect": "Si on Zn's site"}, "method": {"name": "HSE06 supercell at one k-point, with the atoms held where r²SCAN+rVV10 left them after a search in PBEsol, and corrected for its size", "program": "VASP 6.6.1, with our DFT code for the band gap and the permittivities, and pydefect 0.10.1 for the correction", "known_error": "This sort of defect wasn't checked systematically, but donors' levels deeper than 0.1 eV were 0.3 eV from measured ones on average, and anion vacancies' 0.5 eV."}, "notes": ["Charges from +2 to −2 were calculated, in a supercell of 48 atoms whose images lie 11.6 Å apart. There, at one mean-value k-point, away from Γ, VASP relaxed 19 defect structures with PBEsol, and then, with r²SCAN+rVV10, the best at each charge that the defect held. A relaxation stops, often at its first step in the second functional, once it is predicted to gain under 4 meV more in the first or 8 meV in the second, and that gain is counted. One that runs out of steps may have up to 50 meV left. The size correction (after Kumagai and Oba) uses a static permittivity of 11.1 to 11.2 by axis.", "The remaining notes are on the crystal's structure and ground state.", "r²SCAN+rVV10 puts Cu's and Ag's filled d levels too high, so such a compound's gap is typically 0.6 to 1.1 eV too narrow, and can close.", "With spin–orbit coupling a gap in r²SCAN+rVV10 is usually too narrow, so it needn't be nearer the real one than the gap without."], "caution": "Some of these results are doubtful; see the notes after them.", "structure": {"cell": {"a": 6.303, "c": 11.82}, "sites": [["Ag", "2a", 0, 0, 0], ["Ag", "2c", 0, 0.5, 0.25], ["Zn", "2b", 0, 0, 0.5], ["Si", "2d", 0, 0.5, 0.75], ["Te", "8g", 0.2242, 0.2593, 0.627]], "relaxed_in": "r²SCAN+rVV10", "starting_structure": "a calculated one, made by putting other elements into a structure from the Materials Project or the Crystallography Open Database and relaxing it with the learned potential PET-OMat"}, "values": {"host_band_gap_eV": 1.56, "stable_charges": [2, 0], "transition_levels": [{"charges": "+2/0", "above_valence_band_eV": 0.61, "below_conduction_band_eV": 0.95}]}, "ground_state": {"method": "r²SCAN+rVV10", "program": "our DFT code", "energy_above_hull_meV_per_atom": 0, "magnetic_order": "none"}, "notes_on_the_results": {"notes": ["VASP then ran HSE06 on five of the defect's structures and on the perfect cell, with the atoms held. Those are the states that were stable in r²SCAN or might become so, and the hybrid hasn't tested any other charge. The valence-band top is the perfect cell's highest level, moved by r²SCAN's step from its k-point to the true top, and the gap of 1.6 eV is HSE06's by our DFT code. These values leave out spin–orbit coupling, which narrows the ground state's gap by 0.18 eV.", "As the Fermi level rises through the gap, the defect's charge goes from +2 to 0. (+2/0) lies 0.61 eV above the valence-band top and 0.95 eV below the conduction-band bottom. It takes more than one electron at once (negative U), and there the charge +1 lies 0.12 eV higher. No negative state was found to be stable in the gap (though the crossing (0/−1) lies only 0.12 eV inside the conduction band).", "Counting from the valence-band top, the study from r²SCAN+rVV10's energies, in the same gap, has (+2/0) at 0.54 eV; (0/−2) at 1.53 eV.", "At a charge of +2, it has 4 Te at 2.59 Å, where Zn had 4 Te at 2.63 Å. At a charge of 0, it has 2 Ag at 2.70 to 2.91 Å, 3 Te at 2.72 to 2.77 Å and 1 Si at 3.24 Å, where Zn had 4 Te at 2.63 Å, and lies 2.0 Å off the site.", "At a charge of 0 it has moved so far that it is really an interstitial beside a vacancy. Only the nearest neighbours are listed, so longer bonds may be left out."]}, "run_times": {"this_property": ["Our DFT code, r²SCAN single point, 2 runs (8 atoms): 7 s (36 k-points) and 16 s (200 k-points) on 4 vCPUs (Intel Xeon).", "Our DFT code, r²SCAN single point with band energies, 3 runs (8 atoms): from 10 s (75 k-points, bands at 4 k-points) to 23 s (36 k-points, bands at 62 k-points) on 4 vCPUs (Intel Xeon), summing to 44 s.", "Our DFT code, HSE06 single point with band energies (8 atoms, 75 k-points, bands at 4 k-points): 75 s on 16 vCPUs (Intel Xeon).", "Our DFT code, r²SCAN DFPT Γ-point phonons, permittivity and Born charges with their ground state (8 atoms, 5×5×5 k-mesh, 6×6×6 k-mesh for the field's response in a reduced basis): 12 min on 16 vCPUs (Intel Xeon).", "pydefect, finite-size charge corrections, 21 runs: 1 to 3 s each on 4 vCPUs, summing to 45 s.", "Its runs, timed or not, include those on the perfect crystal, and the semilocal search for the defect's structures."]}}